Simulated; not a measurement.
{"formula": "ZrPd8Sn2", "space_group": "C2/m", "property": "Bader charges", "method": {"name": "r²SCAN, with Bader's analysis of the density", "program": "our DFT code", "known_error": "In our tests on over 100 crystals, our DFT code's and VASP's mean charges of an element differed by 0.01 e in the median, and by about 0.3 e at most, in perchlorates, where our DFT code's match a calculation with all the electrons."}, "notes": ["Sites are numbered by element in the order of the structure's list, and are given only where an element's atoms differ by 0.05 e or more.", "A Bader charge is not an oxidation state: in a salt it's usually smaller, and in an alloy it also counts how the atoms share the space.", "Our own script averages the atoms' charges, and gives any maximum of the density on a bond between two like atoms of a non-metal or metalloid to those atoms.", "Electrons between the atoms, as in an electride, count as an atom's unless the density has a maximum there.", "The values leave out spin–orbit coupling."], "structure": {"cell": {"a": 14.43, "b": 4.102, "c": 6.538, "beta": 110.81}, "sites": [["Zr", "2a", 0, 0, 0], ["Pd", "4i", 0.0963, 0, 0.4523], ["Pd", "4i", 0.1757, 0, 0.9212], ["Pd", "4i", 0.3531, 0, 0.7949], ["Pd", "4i", 0.4642, 0, 0.2652], ["Sn", "4i", 0.2915, 0, 0.3374]], "relaxed_in": "r²SCAN", "starting_structure": "a calculated one from the Alexandria database"}, "values": {"mean_charges_e": {"Zr": 1.82, "Pd": -0.42, "Sn": 0.77}, "charges_of_unlike_sites_e": {"Pd1": -0.4, "Pd2": -0.41, "Pd3": -0.47, "Pd4": -0.4}, "mean_basin_volumes_Å3": {"Zr": 12.7, "Pd": 17.0, "Sn": 16.0}}, "ground_state": {"method": "r²SCAN", "program": "our DFT code", "energy_above_hull_meV_per_atom": 68, "magnetic_order": "none"}, "run_times": {"this_property": ["Our DFT code, r²SCAN single point with Bader charges (11 atoms, 512 k-points): 26 s on 16 vCPUs (Intel Xeon)."]}}